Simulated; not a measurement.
{"formula": "BaAuP", "space_group": "Cmcm", "property": "relaxed structure and formation energy", "method": {"name": "r²SCAN+rVV10", "program": "dft"}, "notes": ["The values with spin–orbit coupling rest on a further run, with no atom moved. All the others leave it out.", "The hull is built from a list of measured and predicted phases of these elements, in the same method. Most of those were relaxed by a learned potential and then loosely by DFT, which in a few left the potential's cell as it was.", "In our tests the cohesive energies of 22 transition metals missed by 0.4 eV per atom on average, and a compound carries its elements' errors in proportion.", "The formation energy is relative to bcc Ba, fcc Au and black P (measured enthalpies usually start from red P or else from white P, which lies higher)."], "caution": "Some of these results are doubtful; see the notes after them.", "structure": {"cell": {"a": 6.374, "b": 7.965, "c": 6.435}, "sites": [["Ba", "4c", 0, 0.3586, 0.25], ["Au", "4a", 0, 0, 0], ["P", "4c", 0, 0.7774, 0.25]], "relaxed_in": "r²SCAN+rVV10", "before_relaxation": {"source": "a calculated one from the Alexandria database", "space_group": "Cmc2_1", "cell": {"a": 6.388, "b": 7.582, "c": 7.251}, "sites": [["Ba", "4a", 0, 0.131, 0], ["Au", "4a", 0, 0.4715, 0.3032], ["P", "4a", 0, 0.2957, 0.5791]]}}, "values": {"formation_energy_eV_per_atom": -0.99, "energy_above_hull_meV_per_atom": 49, "cohesive_energy_eV_per_atom": 4.19, "band_gap_eV": 0.0, "states_at_fermi_level_per_eV_per_atom": 0.009, "unenhanced_sommerfeld_coefficient_mJ_per_K2_per_mol_of_atoms": 0.02, "density_g_per_cm3": 7.43, "volume_Å3_per_atom": 27.23, "magnetic_order": "none", "formation_energy_with_spin_orbit_eV_per_atom": -0.987, "band_gap_with_spin_orbit_eV": 0.0, "states_at_fermi_level_with_spin_orbit_per_eV_per_atom": 0.012, "dimensions_of_bonding": 3, "is_polar": false, "nearest_neighbours_Å": {"Au–P": 2.39, "Ba–P": 3.25}, "neighbours": {"Ba": "5 P (2 at 3.25, 1 at 3.34 and 2 at 3.39 Å) and 2 Au at 3.28 Å", "Au": "2 P at 2.39 Å (180° apart)", "P": "2 Au at 2.39 Å (84° apart) and 5 Ba (2 at 3.25, 1 at 3.34 and 2 at 3.39 Å) [distorted PAu₂Ba₅ pentagonal bipyramid]"}, "shortest_distances_of_other_pairs_Å": {"Au–Au": 3.22, "Ba–Ba": 3.93}, "lowest_mixture_of_other_formulas": [{"formula": "Ba3Au4P2", "space_group": "C2/m", "share_of_atoms": 0.6, "formation_energy_eV_per_atom": -0.921, "structure_is_from": "Alexandria"}, {"formula": "Ba2AuP3", "space_group": "P2_1/c", "share_of_atoms": 0.4, "formation_energy_eV_per_atom": -1.027, "structure_is_by_analogy": true}], "energy_above_that_mixture_meV_per_atom": -27}, "notes_on_the_results": {"notes": ["DFT reaches this structure both by itself and after a learned potential has taken the relaxation's first steps. No distortion of lower symmetry was looked for, except any that an order of spins or orbitals brings, so the crystal may be unstable against one.", "The states at the Fermi level are averaged over about 0.1 eV. The mesh of k-points doesn't resolve so few, so they and the Sommerfeld coefficient are only rough.", "The crystal's relaxation began in space group Cmc2_1 with 6 atoms in the primitive cell, and ended within 0.03 Å of the higher symmetry of space group Cmcm.", "Through its 5 P, Ba shares edges with 6 Ba, and corners with 8 Ba (Ba–P–Ba 101 to 157°). That count leaves out Au.", "The crystal lies 49 meV per atom above another structure of this formula, one from the Materials Project in space group P6_3/mmc. That structure has a formation energy of −1.039 eV per atom and 25.3 Å³ per atom, and is listed with 6 atoms in its primitive cell. On its own mesh of k-points, that structure's gap is zero in r²SCAN+rVV10. The Materials Project or the COD lists a sample in that space group.", "No moments survive from a start with parallel spins.", "Any gap is under 0.05 eV, as the valence and conduction bands touch or nearly do. They are at most 0.01 eV apart.", "With spin–orbit coupling any gap is at most 0.01 eV.", "Its bands, in r²SCAN+rVV10, touch or overlap only slightly, and that functional can close a real gap."], "on_the_method": {"known_error": "On compounds with a large volume per atom in our tests, it missed measured formation enthalpies by 0.06 eV per atom and volumes by 1.7% on average. Its competing phases and elements may have used any of our builds. Put on one zero, their energies agreed within 0.13 meV per atom in nine of ten, but about one magnetic run in fifty ended in another state."}}, "run_times": {"relaxation_and_ground_state": ["The learned potential PET-MAD, first guess at the structure, which DFT may not use (6 atoms): 15 s on 4 vCPUs (AMD EPYC).", "r²SCAN+rVV10 single point, 6 runs (6 atoms): from 5 s (72 k-points, light settings) to 14 s (256 k-points) on 4 vCPUs (AMD EPYC), summing to 63 s.", "r²SCAN+rVV10 relaxation, 4 runs (6 atoms): from 9 s (60 k-points, 2 steps) to 18 s (128 k-points, 4 steps) on 4 vCPUs (AMD EPYC), summing to 57 s.", "r²SCAN+rVV10 relaxation, 2 runs (6 atoms): 16 s (216 k-points, 9 steps) and 16 s (512 k-points, 4 steps) on 16 vCPUs (AMD EPYC).", "r²SCAN+rVV10 single point with band energies, 2 runs (6 atoms, 300 k-points): 8 s (bands at 238 k-points) and 15 s (bands at 742 k-points) on 16 vCPUs (AMD EPYC).", "r²SCAN+rVV10 single point with band energies (6 atoms, 300 k-points, bands at 9 k-points): 10 s on 4 vCPUs (AMD EPYC).", "r²SCAN+rVV10 single point with density of states (6 atoms, 180 k-points, 1,440-point k-mesh for the density of states): 10 s on 16 vCPUs (AMD EPYC).", "r²SCAN+rVV10+SOC single point with density of states (6 atoms, 180 k-points, 1,440-point k-mesh for the density of states): 66 s on 16 vCPUs (AMD EPYC).", "r²SCAN+rVV10+SOC single point with band energies (6 atoms, 180 k-points, bands at 11 k-points): 10 s on 16 vCPUs (AMD EPYC).", "Together these used 47 vCPU-minutes."]}}